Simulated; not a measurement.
{"formula": "Ag3PS4", "space_group": "P-43n", "property": "Seebeck coefficient against doping and temperature", "of": {"carriers": "holes"}, "method": {"name": "Boltzmann equation at a constant relaxation time, on HSE06's bands with spin–orbit coupling, as our own script fitted them to its levels and r²SCAN's", "program": "The DFT code and BoltzTraP2 26.3.1", "known_error": "In our only tests with gaps over 1 eV in r²SCAN, on three oxides and TiCoSb, whose gaps reach 2.2 eV, it fell short of all 14 measured coefficients, typically by a third."}, "notes": ["BoltzTraP2 interpolated the bands from 80 k-points that symmetry leaves distinct, and misses further points near the edges by about 1 meV.", "Each mass is that of one parabolic band with as many holes and the same conductivity or Seebeck coefficient.", "While one sign of carrier conducts, the coefficient depends on how the relaxation time changes with energy, and not on its length. The second set of values has scattering in proportion to the density of states, which in doped crystals missed measurements by more, nearly always falling short, and sometimes had the wrong sign.", "The highest power factor is sought among the dopings of 10¹⁷ to 10²¹ per cm³ that give the coefficient the carriers' own sign, and leave the Fermi level within 0.5 eV of the gap.", "Doping only moves the Fermi level in the static crystal's bands, which is crude at 10²¹ per cm³. Phonon drag and polarons are left out, and whether the crystal can be so doped or so heated isn't calculated.", "The remaining notes are on the crystal's structure and ground state.", "r²SCAN puts Cu's and Ag's filled d levels too high, so such a compound's gap is typically 0.6 to 1.1 eV too narrow, and can close."], "values": {"net_doping_per_cm3": [1e+18, 1e+19, 1e+20, 1e+21], "seebeck_coefficient_microvolt_per_K": {"300 K": [619, 421, 230, 80], "600 K": [709, 511, 315, 134], "900 K": [753, 554, 357, 165]}, "seebeck_coefficient_with_scattering_by_density_of_states_microvolt_per_K": {"300 K": [558, 361, 176, 41], "600 K": [656, 458, 264, 103], "900 K": [716, 518, 322, 147]}, "conductivity_over_relaxation_time_1e18_per_ohm_m_s": {"300 K": [0.034, 0.34, 3.4, 30], "600 K": [0.03, 0.3, 3.0, 27], "900 K": [0.027, 0.27, 2.7, 25]}, "fermi_level_below_the_valence_band_top_eV": {"300 K": [-0.12, -0.06, 0.01, 0.12], "600 K": [-0.3, -0.18, -0.06, 0.1], "900 K": [-0.5, -0.32, -0.14, 0.07]}, "conductivity_mass_in_electron_masses": {"300 K": [0.82, 0.82, 0.83, 0.95], "600 K": [0.92, 0.93, 0.94, 1.0], "900 K": [1.0, 1.0, 1.0, 1.1]}, "seebeck_mass_in_electron_masses": {"300 K": [2.6, 2.6, 2.7, 2.8], "600 K": [2.7, 2.7, 2.7, 2.6], "900 K": [2.5, 2.5, 2.5, 2.3]}, "highest_power_factor_over_relaxation_time_1e10_W_per_m_K2_s": {"300 K": 22, "600 K": 50, "900 K": 68}, "doping_at_that_power_factor_per_cm3": {"300 K": 3e+20, "600 K": 7e+20, "900 K": 9e+20}, "seebeck_coefficient_at_that_power_factor_microvolt_per_K": {"300 K": 140, "600 K": 159, "900 K": 174}, "gap_of_these_bands_eV": 1.86}, "structure": {"cell": {"a": 6.926}, "sites": [["Ag", "6c", 0.25, 0.5, 0], ["P", "2a", 0, 0, 0], ["S", "8e", 0.1718, 0.1718, 0.1718]], "relaxed_in": "r²SCAN", "starting_structure": "a calculated one from the Open Quantum Materials Database"}, "ground_state": {"method": "r²SCAN", "program": "dft", "energy_above_hull_meV_per_atom": 27, "magnetic_order": "none"}, "notes_on_the_results": {"notes": ["The bands are r²SCAN's, corrected by a fit to HSE06's own levels at 34 k-points. Near the edges the fit misses a point that is left out of it by about 2 meV, on average.", "The bands have a gap of 1.86 eV, against a gap of 1.20 eV in r²SCAN with spin–orbit coupling.", "Within 0.3 eV of their top, the valence bands have maxima at Γ (one valley, shared by 3 bands) and at M (3 valleys). Valleys with a barrier of under 15 meV between them count as one.", "The remaining notes are on the crystal's structure and ground state.", "The crystal lies 27 meV per atom above another structure of this formula, a measured one (COD 1510028) in space group Pmn2_1."]}, "run_times": {"this_property": ["r²SCAN+SOC single point with band energies, 4 runs (16 atoms, 32 k-points): from 10 s (bands at 4 k-points) to 57 s (bands at 64 k-points) on 16 vCPUs (AMD EPYC), summing to 1.9 min.", "Gaussian-process model of a hybrid's correction to the bands, 3 runs: 1 to 2 s each on 4 vCPUs (AMD EPYC), summing to 4 s.", "HSE06+SOC single point with band energies, 5 runs (16 atoms, 3×3×3 k-mesh, bands at 6 k-points, light settings): 96 s to 1.9 min each on 32 vCPUs (AMD EPYC), summing to 8.8 min.", "BoltzTraP2, band interpolation and Boltzmann transport (16 atoms, 26 bands, 80 irreducible k-points): 4 s on 4 vCPUs (AMD EPYC).", "BoltzTraP2, band interpolation and search for valleys (16 atoms, 26 bands, 80 irreducible k-points): 2 s on 4 vCPUs (AMD EPYC).", "Together these used 5.2 vCPU-hours."]}}